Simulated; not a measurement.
{"material": "amorphous Ge₈₅Al₁₀La₅ oxide", "nominal_atomic_percent": {"Al": 3.42, "Ge": 29.06, "La": 1.71, "O": 65.81}, "how_its_cells_were_made": "The learned potential PET-MAD-S 1.6 cooled 6 melts of about 100 atoms (starting temperature 3200 to 3800 K) at 71 to 84 K/ps, with its pressure corrected to DFT's, to 45% of their starting temperature, and then to 300 K in a few ps. VASP, in r²SCAN+rVV10 without spin, then relaxed each glass's atoms and volume at 0 K. Springs kept the hot anions from pairing. So fast a quench leaves more disorder than a real glass has, and the composition may really crystallise or unmix.", "cells": 6, "density": {"method": "The volume that VASP's r²SCAN+rVV10 gave after the learned potential's quench.", "known_error": "It was 4% from the measured density (root mean square) in 45 oxide glasses and dense films.", "g_per_cm3": 3.91}, "thermal_conductivity": {"method": "Calculated by the harmonic theory of Allen and Feldman, in r²SCAN+rVV10 without spin, by our plane-wave PAW DFT code. That relaxed each cell's atoms again at its volume, to 0.003 eV/Å, and found its force constants by perturbation theory, at 500 eV and Γ. They were interpolated to 4×4×4 wavevectors, with the long-ranged forces of the Born charges. A mode's diffusivity sums its couplings to the others by the heat flux, and we gave that sum's delta function a Gaussian's standard deviation of 1.1 meV, which is four spacings of the lower half of the modes. The modes have Bose–Einstein statistics, and the structure is frozen at every temperature. Anharmonicity, the long free paths of sound waves, any electrons' heat and a film's interfaces are left out.", "known_error": "It usually reads low, and it failed its check on films. For about 55 bulk oxide glasses at room temperature, it gave a median 0.8 of the measured value, and 0.65 to 1.1 for eight in ten. About a quarter of those were measured as diffusivities, which we multiplied by our own heat capacities. For 19 oxide and nitride films the median was 0.8 too, but that range was 0.5 to 1.6, and it predicted the changes between one laboratory's films no better than assuming none. In–Zn and In–Ga–Zn oxides read 0.45 to 0.75, and no oxide of Hf or Zr could be checked. Other temperatures are nearly unchecked, and the cold values can be much lower still, as Si₃N₄'s was at 100 K.", "numerical_tests": "In tests on three to fourteen oxide cells each, other k-points, a higher cutoff or HSE06 moved the value at 300 K by under 2%. Twice the atoms moved Al₂O₃'s by 2%, and SiO₂'s by −1 ± 8%. VASP's force constants, with our own sum, agreed within 3% in two cells.", "at_300_k_w_per_m_k": 0.604, "its_standard_error_over_the_cells": 0.01, "by_cell_at_300_k_w_per_m_k": {"1": 0.615, "2": 0.619, "3": 0.631, "4": 0.589, "5": 0.558, "6": 0.614}, "thermal_diffusivity_at_300_k_mm2_per_s": 0.309, "by_temperature_w_per_m_k": {"100 K": 0.368, "150 K": 0.469, "200 K": 0.531, "250 K": 0.573, "300 K": 0.604, "400 K": 0.645, "500 K": 0.67, "600 K": 0.686}}, "minimum_thermal_conductivity": {"method": "Cahill and Pohl's formula, for comparison, with the speeds of sound from Voigt's averages of VASP's r²SCAN+rVV10 elastic constants. For those a learned potential proposed how the ions follow a strain.", "known_error": "For about 75 oxides and nitrides, the value at 300 K was a median 1.0 times the measured one, and 0.7 to 1.6 for eight in ten. Such cells' Young's moduli average about a fifth under the measured ones, so the speeds are probably a tenth low.", "longitudinal_and_transverse_speeds_km_per_s": [3.99, 2.33], "at_300_k_w_per_m_k": 0.75, "at_high_temperature_w_per_m_k": 0.8}, "thermodynamics": {"method": "Our harmonic sums over the same r²SCAN+rVV10 modes of our DFT code, at constant volume.", "known_error": "They weren't checked against measurements. They leave out anharmonicity, expansion, the glass transition and the configurational entropy.", "heat_capacity_j_per_g_k": {"100 K": 0.218, "150 K": 0.316, "200 K": 0.392, "250 K": 0.453, "300 K": 0.501, "400 K": 0.569, "500 K": 0.611, "600 K": 0.638}, "vibrational_entropy_at_300_k_j_per_k_and_mole_of_atoms": 19.2, "zero_point_energy_mev_per_atom": 78.8}, "vibrations": {"method": "Our sums over the same harmonic r²SCAN+rVV10 modes and Allen–Feldman diffusivities of our DFT code, with the cells pooled. A participation ratio is 1 where all atoms share a mode's energy equally.", "known_error": "They weren't checked against measurements. In four cells of various glasses, VASP's wavenumbers agreed within about 5 cm⁻¹ (root mean square). So small a cell describes the lowest band poorly, and overstates a localised mode's participation ratio.", "columns": ["per cent of the modes", "their mean diffusivity in mm²/s", "per cent of the conductivity at 300 K", "their mean participation ratio at Γ", "per cent of the infrared intensity at Γ, by the Born charges of every cell"], "by_wavenumber_per_cm": {"0 to 100": [10.2, 0.611, 28.3, 0.37, 0.6], "100 to 200": [17.0, 0.405, 30.4, 0.43, 2.9], "200 to 300": [17.5, 0.32, 23.0, 0.45, 9.5], "300 to 400": [11.4, 0.201, 8.6, 0.35, 7.1], "400 to 500": [6.3, 0.088, 1.8, 0.17, 4.8], "500 to 600": [10.7, 0.107, 3.0, 0.2, 11.0], "600 to 700": [5.8, 0.081, 1.1, 0.12, 9.1], "700 to 800": [4.2, 0.098, 0.7, 0.09, 16.2], "800 to 900": [9.5, 0.166, 2.1, 0.17, 28.5], "900 to 1000": [6.7, 0.143, 1.0, 0.12, 8.8], "1000 to 1100": [0.9, 0.073, 0.1, 0.04, 1.4]}}, "dielectric_response": {"method": "Perturbation theory in r²SCAN+rVV10 by our DFT code, on a shifted 2×2×2 mesh, with the ions' part from the harmonic modes at Γ. One soft mode can dominate that part in a cell, so these are medians over every cell.", "known_error": "These weren't themselves checked against measurements. In 356 oxide cells both constants were a median 2% above those of a method in VASP, whose static constant erred by about 25% against measured oxides. That one was 1.6 to 1.8 times too high for five of nine films with much La or Zr, and only 0.4 to 0.6 of the four highest measured constants, those of Nb₂O₅, SrTa₂O₆, LaLuO₃ and a bismuth borate.", "electronic_dielectric_constant": 2.83, "static_dielectric_constant": 7.2, "mean_born_charges_e": {"Al": 2.83, "Ge": 3.34, "La": 4.02, "O": -1.72}}, "run_times": ["r²SCAN+rVV10 relaxation, perturbation theory with a field and Allen–Feldman sums in our DFT code, 6 runs (97 to 102 atoms): 573 to 730 s each on 16 vCPUs (AMD EPYC)."]}